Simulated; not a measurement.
{"series": "Crystals in P6_3/mmc with 2 Ni and 2 X in the primitive cell: Hall coefficients", "what_changes": "the element X, and at times its site or the structure's type", "about": "These values are gathered from the members' own records, and the series may have further members that aren't given here. A pair of members is compared in the methods that have both. The methods disagree on it if two put it in opposite orders, each by more than any stated margin, and it's otherwise too close to tell if one is within that margin. Signs are counted likewise. A percentage is null where the mean size is within the margin. Agreement between methods doesn't show that they're right.", "quantities": [{"quantity": "the mean weak-field Hall coefficient at 295 K, for equal mean free paths, in 1e-10 m³/C", "methods_and_checks": ["Plane-wave PAW DFT, on perfect crystals at zero pressure, some of which may really be disordered, or stable only at another pressure or temperature. The main method is r²SCAN. Every method takes the main one's 0 K lattice. The transport is semiclassical, and the scattering isn't calculated: all states are assumed to have equal paths. The mean is a third of the Hall tensor's trace, and is negative for electrons. Our Hall coefficients missed their lab check, which was fixed beforehand for equal paths. In 15 nonmagnetic compounds at room temperature, two of them silicides and none an aluminide, the main method's differed from the measured ones by a median 59%, with one sign wrong, and 5 of 14 elements' signs were wrong too. For equal times the compounds' differed by 57%, with no sign wrong. With the phonons' own scattering they differed by 39%, with no sign wrong, in the 14 that gave a value. Most of the measurements are of films or were read off figures, and three doubtful ones were left out. Other studies of three of our worst misses, which we looked for only afterwards, differ from those used by up to tenfold and lie nearer to ours, so these figures may overstate our errors up to twofold."], "members": [{"member": "NiAs (P6_3/mmc)", "note": "In HSE06 the program warned of a possible lower state, with a gap or unpaired spins, though true metals can get that warning too. None was searched for. Its lattice has imaginary harmonic phonons at 295 K in PBEsol and RPBE, of up to 2.6i meV. Whether the real crystal keeps this structure wasn't calculated. The mean Hall coefficient's sign depends on the scattering: r²SCAN's for equal paths is the opposite of that for equal times, and so may be wrong. In r²SCAN its bands' parts of the mean Hall coefficient for equal paths nearly cancel, so unequal scattering could change even its sign.", "r²SCAN": -0.371, "PBEsol": -0.459, "LAK": -0.19, "HSE06": -0.134, "r²SCAN with spin–orbit coupling": -0.353}, {"member": "NiSb (P6_3/mmc)", "note": "In HSE06 the program warned of a possible lower state, with a gap or unpaired spins, though true metals can get that warning too. None was searched for. The mean Hall coefficient's sign depends on the scattering: r²SCAN's for equal paths is the opposite of that for the phonons' own scattering in r²SCAN, PBEsol and RPBE, and so may be wrong. In r²SCAN its bands' parts of the mean Hall coefficient for equal paths nearly cancel, so unequal scattering could change even its sign.", "r²SCAN": 0.095, "PBEsol": -0.027, "LAK": 0.346, "HSE06": 0.249, "r²SCAN with spin–orbit coupling": 0.104}, {"member": "NiBi (P6_3/mmc)", "note": "In HSE06 the program warned of a possible lower state, with a gap or unpaired spins, though true metals can get that warning too. None was searched for.", "r²SCAN": -0.842, "PBEsol": -0.862, "LAK": -0.824, "HSE06": -1.04, "r²SCAN with spin–orbit coupling": -0.856}], "agreement": {"margin": 0.05, "all methods": {"on_each_member's_sign": {"agree": 2, "disagree": 0, "too_close_to_tell": 1}, "on_each_pair's_order": {"agree": 3, "disagree": 0}}, "PBEsol against r²SCAN": {"on_each_member's_sign": {"agree": 2, "disagree": 0, "too_close_to_tell": 1}, "on_each_pair's_order": {"agree": 3, "disagree": 0}, "mean_difference": -0.0767, "mean_absolute_difference_as_percent_of_the_mean_size": 17.6, "mean_absolute_difference_in_changes_between_members_as_percent_of_their_mean_size": 10.9}, "LAK against r²SCAN": {"on_each_member's_sign": {"agree": 3, "disagree": 0}, "on_each_pair's_order": {"agree": 3, "disagree": 0}, "mean_difference": 0.15, "mean_absolute_difference_as_percent_of_the_mean_size": 34.4, "mean_absolute_difference_in_changes_between_members_as_percent_of_their_mean_size": 24.9}, "HSE06 against r²SCAN": {"on_each_member's_sign": {"agree": 3, "disagree": 0}, "on_each_pair's_order": {"agree": 3, "disagree": 0}, "mean_difference": 0.0643, "mean_absolute_difference_as_percent_of_the_mean_size": 45.0, "mean_absolute_difference_in_changes_between_members_as_percent_of_their_mean_size": 46.4}, "r²SCAN with spin–orbit coupling against r²SCAN": {"on_each_member's_sign": {"agree": 3, "disagree": 0}, "on_each_pair's_order": {"agree": 3, "disagree": 0}, "mean_difference": 0.00433, "mean_absolute_difference_as_percent_of_the_mean_size": 3.1, "mean_absolute_difference_in_changes_between_members_as_percent_of_their_mean_size": 3.4}}}, {"quantity": "the mean weak-field Hall coefficient at 295 K, for equal relaxation times, in 1e-10 m³/C", "methods_and_checks": ["Plane-wave PAW DFT, on perfect crystals at zero pressure, some of which may really be disordered, or stable only at another pressure or temperature. The main method is r²SCAN. Every method takes the main one's 0 K lattice. The transport is semiclassical, and the scattering isn't calculated: all states are assumed to have equal times. The mean is a third of the Hall tensor's trace, and is negative for electrons. Our Hall coefficients missed their lab check, which was fixed beforehand for equal paths. In 15 nonmagnetic compounds at room temperature, two of them silicides and none an aluminide, the main method's differed from the measured ones by a median 59%, with one sign wrong, and 5 of 14 elements' signs were wrong too. For equal times the compounds' differed by 57%, with no sign wrong. With the phonons' own scattering they differed by 39%, with no sign wrong, in the 14 that gave a value. Most of the measurements are of films or were read off figures, and three doubtful ones were left out. Other studies of three of our worst misses, which we looked for only afterwards, differ from those used by up to tenfold and lie nearer to ours, so these figures may overstate our errors up to twofold."], "members": [{"member": "NiAs (P6_3/mmc)", "note": "In HSE06 the program warned of a possible lower state, with a gap or unpaired spins, though true metals can get that warning too. None was searched for. Its lattice has imaginary harmonic phonons at 295 K in PBEsol and RPBE, of up to 2.6i meV. Whether the real crystal keeps this structure wasn't calculated. The mean Hall coefficient's sign depends on the scattering: r²SCAN's for equal paths is the opposite of that for equal times, and so may be wrong. In r²SCAN its bands' parts of the mean Hall coefficient for equal paths nearly cancel, so unequal scattering could change even its sign.", "r²SCAN": 0.204, "PBEsol": 0.02, "LAK": 0.432, "HSE06": 0.486, "r²SCAN with spin–orbit coupling": 0.21}, {"member": "NiSb (P6_3/mmc)", "note": "In HSE06 the program warned of a possible lower state, with a gap or unpaired spins, though true metals can get that warning too. None was searched for. The mean Hall coefficient's sign depends on the scattering: r²SCAN's for equal paths is the opposite of that for the phonons' own scattering in r²SCAN, PBEsol and RPBE, and so may be wrong. In r²SCAN its bands' parts of the mean Hall coefficient for equal paths nearly cancel, so unequal scattering could change even its sign.", "r²SCAN": 0.308, "PBEsol": 0.136, "LAK": 0.514, "HSE06": 0.482, "r²SCAN with spin–orbit coupling": 0.232}, {"member": "NiBi (P6_3/mmc)", "note": "In HSE06 the program warned of a possible lower state, with a gap or unpaired spins, though true metals can get that warning too. None was searched for.", "r²SCAN": -0.892, "PBEsol": -0.878, "LAK": -0.857, "HSE06": -0.718, "r²SCAN with spin–orbit coupling": -1.15}], "agreement": {"margin": 0.05, "all methods": {"on_each_member's_sign": {"agree": 2, "disagree": 0, "too_close_to_tell": 1}, "on_each_pair's_order": {"agree": 2, "disagree": 0, "too_close_to_tell": 1}}, "PBEsol against r²SCAN": {"on_each_member's_sign": {"agree": 2, "disagree": 0, "too_close_to_tell": 1}, "on_each_pair's_order": {"agree": 3, "disagree": 0}, "mean_difference": -0.114, "mean_absolute_difference_as_percent_of_the_mean_size": 26.4, "mean_absolute_difference_in_changes_between_members_as_percent_of_their_mean_size": 16.5}, "LAK against r²SCAN": {"on_each_member's_sign": {"agree": 3, "disagree": 0}, "on_each_pair's_order": {"agree": 3, "disagree": 0}, "mean_difference": 0.156, "mean_absolute_difference_as_percent_of_the_mean_size": 33.4, "mean_absolute_difference_in_changes_between_members_as_percent_of_their_mean_size": 16.1}, "HSE06 against r²SCAN": {"on_each_member's_sign": {"agree": 3, "disagree": 0}, "on_each_pair's_order": {"agree": 2, "disagree": 0, "too_close_to_tell": 1}, "mean_difference": 0.21, "mean_absolute_difference_as_percent_of_the_mean_size": 44.9, "mean_absolute_difference_in_changes_between_members_as_percent_of_their_mean_size": 9.0}, "r²SCAN with spin–orbit coupling against r²SCAN": {"on_each_member's_sign": {"agree": 3, "disagree": 0}, "on_each_pair's_order": {"agree": 2, "disagree": 0, "too_close_to_tell": 1}, "mean_difference": -0.109, "mean_absolute_difference_as_percent_of_the_mean_size": 24.2, "mean_absolute_difference_in_changes_between_members_as_percent_of_their_mean_size": 22.0}}}, {"quantity": "the mean weak-field Hall coefficient at 295 K, for the phonons' own scattering, in 1e-10 m³/C", "methods_and_checks": ["Plane-wave PAW DFT, on perfect crystals at zero pressure, some of which may really be disordered, or stable only at another pressure or temperature. The main method is r²SCAN. The linearised Boltzmann equation was solved at 295 K, at each functional's own 0 K lattice and without spin–orbit coupling, with harmonic phonons and their couplings from density-functional perturbation theory. It leaves out thermal expansion, anharmonicity, defects and all other scattering. The mean is a third of the Hall tensor's trace, and is negative for electrons. Our Hall coefficients missed their lab check, which was fixed beforehand for equal paths. In 15 nonmagnetic compounds at room temperature, two of them silicides and none an aluminide, the main method's differed from the measured ones by a median 59%, with one sign wrong, and 5 of 14 elements' signs were wrong too. For equal times the compounds' differed by 57%, with no sign wrong. With the phonons' own scattering they differed by 39%, with no sign wrong, in the 14 that gave a value. Most of the measurements are of films or were read off figures, and three doubtful ones were left out. Other studies of three of our worst misses, which we looked for only afterwards, differ from those used by up to tenfold and lie nearer to ours, so these figures may overstate our errors up to twofold."], "members": [{"member": "NiAs (P6_3/mmc)", "note": "In HSE06 the program warned of a possible lower state, with a gap or unpaired spins, though true metals can get that warning too. None was searched for. Its lattice has imaginary harmonic phonons at 295 K in PBEsol and RPBE, of up to 2.6i meV. Whether the real crystal keeps this structure wasn't calculated. There's no value in PBEsol and RPBE.", "r²SCAN": -0.634}, {"member": "NiSb (P6_3/mmc)", "note": "In HSE06 the program warned of a possible lower state, with a gap or unpaired spins, though true metals can get that warning too. None was searched for. In PBEsol the resistivity hadn't converged with the scattering's mesh.", "r²SCAN": -0.353, "PBEsol": -0.487, "RPBE": -0.699}, {"member": "NiBi (P6_3/mmc)", "note": "In HSE06 the program warned of a possible lower state, with a gap or unpaired spins, though true metals can get that warning too. None was searched for.", "r²SCAN": -1.13, "PBEsol": -0.992, "RPBE": -1.09}], "agreement": {"margin": 0.05, "all methods": {"on_each_member's_sign": {"agree": 2, "disagree": 0}, "on_each_pair's_order": {"agree": 1, "disagree": 0}}, "PBEsol against r²SCAN": {"on_each_member's_sign": {"agree": 2, "disagree": 0}, "on_each_pair's_order": {"agree": 1, "disagree": 0}, "mean_difference": 0.002, "mean_absolute_difference_as_percent_of_the_mean_size": 18.3, "mean_absolute_difference_in_changes_between_members_as_percent_of_their_mean_size": 35.0}, "RPBE against r²SCAN": {"on_each_member's_sign": {"agree": 2, "disagree": 0}, "on_each_pair's_order": {"agree": 1, "disagree": 0}, "mean_difference": -0.153, "mean_absolute_difference_as_percent_of_the_mean_size": 26.0, "mean_absolute_difference_in_changes_between_members_as_percent_of_their_mean_size": 49.7}}}, {"quantity": "the transverse magnetoresistance at 295 K, in 10 T and for a path of 10 nm, in %", "methods_and_checks": ["Plane-wave PAW DFT, on perfect crystals at zero pressure, some of which may really be disordered, or stable only at another pressure or temperature. The main method is r²SCAN. Every method takes the main one's 0 K lattice. The transport is semiclassical, and the scattering isn't calculated: all states are assumed to have equal paths. It's a mean over three axes at right angles, and has no lab check."], "members": [{"member": "NiAs (P6_3/mmc)", "note": "In HSE06 the program warned of a possible lower state, with a gap or unpaired spins, though true metals can get that warning too. None was searched for. Its lattice has imaginary harmonic phonons at 295 K in PBEsol and RPBE, of up to 2.6i meV. Whether the real crystal keeps this structure wasn't calculated.", "r²SCAN": 0.81, "PBEsol": 0.9, "LAK": 0.75, "HSE06": 0.74, "r²SCAN with spin–orbit coupling": 1.1}, {"member": "NiSb (P6_3/mmc)", "note": "In HSE06 the program warned of a possible lower state, with a gap or unpaired spins, though true metals can get that warning too. None was searched for.", "r²SCAN": 0.72, "PBEsol": 0.73, "LAK": 0.75, "HSE06": 0.76, "r²SCAN with spin–orbit coupling": 1.2}, {"member": "NiBi (P6_3/mmc)", "note": "In HSE06 the program warned of a possible lower state, with a gap or unpaired spins, though true metals can get that warning too. None was searched for.", "r²SCAN": 0.94, "PBEsol": 0.94, "LAK": 0.96, "HSE06": 0.91, "r²SCAN with spin–orbit coupling": 1.0}], "agreement": {"margin": 0.01, "all methods": {"on_each_member's_sign": {"agree": 3, "disagree": 0}, "on_each_pair's_order": {"agree": 0, "disagree": 3}}, "PBEsol against r²SCAN": {"on_each_member's_sign": {"agree": 3, "disagree": 0}, "on_each_pair's_order": {"agree": 3, "disagree": 0}, "mean_difference": 0.0333, "mean_absolute_difference_as_percent_of_the_mean_size": 4.0, "mean_absolute_difference_in_changes_between_members_as_percent_of_their_mean_size": 40.9}, "LAK against r²SCAN": {"on_each_member's_sign": {"agree": 3, "disagree": 0}, "on_each_pair's_order": {"agree": 2, "disagree": 0, "too_close_to_tell": 1}, "mean_difference": -0.00333, "mean_absolute_difference_as_percent_of_the_mean_size": 4.5, "mean_absolute_difference_in_changes_between_members_as_percent_of_their_mean_size": 40.9}, "HSE06 against r²SCAN": {"on_each_member's_sign": {"agree": 3, "disagree": 0}, "on_each_pair's_order": {"agree": 2, "disagree": 1}, "mean_difference": -0.02, "mean_absolute_difference_as_percent_of_the_mean_size": 5.7, "mean_absolute_difference_in_changes_between_members_as_percent_of_their_mean_size": 50.0}, "r²SCAN with spin–orbit coupling against r²SCAN": {"on_each_member's_sign": {"agree": 3, "disagree": 0}, "on_each_pair's_order": {"agree": 0, "disagree": 3}, "mean_difference": 0.277, "mean_absolute_difference_as_percent_of_the_mean_size": 33.6, "mean_absolute_difference_in_changes_between_members_as_percent_of_their_mean_size": 190.9}}}]}